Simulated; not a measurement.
{"formula": "SrAgP", "space_group": "P6_3/mmc", "property": "point defect", "of": {"defect": "Fe on Ag's site"}, "method": {"name": "HSE06 supercell at one k-point, with the atoms held where r²SCAN left them after a search in PBEsol, and corrected for its size", "program": "VASP 6.6.1, with our DFT code for the band gap and the permittivities, our DFT code for the step to the valence-band top, and pydefect 0.10.1 for the correction", "known_error": "Twelve levels of V to Ni in five semiconductors, none an oxide or halide, lay 0.2 eV too near the valence band on average and up to 0.75. Any check of this hybrid's levels against measurement, here or in the notes, used r²SCAN's step from the supercell's highest filled level to the valence-band top. None was repeated with the hybrid's own step, which is used here. That step is calculated in our DFT code, and is taken to be the same in VASP."}, "notes": ["Charges from +3 to −3 were calculated, in a supercell of 48 atoms whose images lie 11.3 Å apart. There, at one mean-value k-point, away from Γ, VASP relaxed 36 defect structures with PBEsol, and then, with r²SCAN, the best at each charge that the defect held. A relaxation stops, often at its first step in the second functional, once it is predicted to gain under 4 meV more in the first or 8 meV in the second, and that gain is counted. One that runs out of steps may have up to 50 meV left. The size correction (after Kumagai and Oba) uses a static permittivity of 20 to 24 by axis.", "Where Fe has a partly filled d or f shell, its levels are less sure, since its structures and spins come from semilocal functionals, and a hybrid too can misplace such a shell.", "Only the nearest neighbours are listed, so longer bonds may be left out."], "structure": {"cell": {"a": 4.407, "c": 8.321}, "sites": [["Sr", "2a", 0, 0, 0], ["Ag", "2c", "1/3", "2/3", 0.25], ["P", "2d", "1/3", "2/3", 0.75]], "relaxed_in": "r²SCAN", "starting_structure": "a measured one from the Crystallography Open Database"}, "values": {"host_band_gap_eV": 0.89, "stable_charges": [1, 0], "transition_levels": [{"charges": "+1/0", "above_valence_band_eV": 0.12, "below_conduction_band_eV": 0.77}]}, "ground_state": {"method": "r²SCAN", "program": "our DFT code", "energy_above_hull_meV_per_atom": 0, "magnetic_order": "none"}, "notes_on_the_results": {"notes": ["VASP then ran HSE06 on four of the defect's structures and on the perfect cell, with the atoms held. Those are the states that were stable in r²SCAN or might become so, with any other spin that lay lowest in PBEsol but that neither of the two could hold, and the hybrid hasn't tested any other charge. The valence-band top is the perfect cell's highest level, moved by HSE06's own step from its k-point to the true top, and the gap of 0.9 eV is HSE06's by our DFT code. The step from the perfect cell's highest filled level to the valence-band top is 0.59 eV, by two HSE06 runs in our DFT code on r²SCAN's structures: the perfect supercell at its one k-point, and the crystal's own cell on a k-mesh. Having only one k-point shifts that level, usually downwards through the exact exchange, and counting the step from it cancels that error.", "As the Fermi level rises through the gap, the defect's charge goes from +1 to 0. (+1/0) lies 0.12 eV above the valence-band top and 0.77 eV below the conduction-band bottom. No negative state was found to be stable in the gap (though the crossing (0/−1) lies only 0.33 eV inside the conduction band).", "Counting from the valence-band top, the study from r²SCAN's energies, in the same gap, has (+1/0) at 0.11 eV.", "At a charge of +1, with four unpaired electrons and 93% of the atoms' spin on one Fe, it has 3 P at 2.36 Å, where Ag had 3 P at 2.54 Å. At a charge of 0, with three unpaired electrons and 97% of the atoms' spin on one Fe, it has 3 P at 2.36 to 2.39 Å, where Ag had 3 P at 2.54 Å.", "In HSE06 some of the charge is in a band at a charge of +3, so that state is left out.", "The remaining notes are on the crystal's structure and ground state.", "At its size, the gap in r²SCAN is typically 20 to 40% too narrow, by our tests, and can be under half the real one."]}, "run_times": {"this_property": ["Our DFT code, r²SCAN single point (6 atoms, 75 k-points): 5 s on 4 vCPUs (AMD EPYC).", "Our DFT code, HSE06 single point with band energies (6 atoms, 144 k-points, bands at 1 k-point): 20 s on 16 vCPUs (AMD EPYC).", "Our DFT code, r²SCAN single point with band energies (6 atoms, 196 k-points, bands at 4 k-points): 8 s on 4 vCPUs (AMD EPYC).", "Our DFT code, r²SCAN DFPT Γ-point phonons, permittivity and Born charges with their ground state (6 atoms, 405 k-points, further k-points of its own for the field's response): 49 s on 16 vCPUs (AMD EPYC).", "pydefect, finite-size charge corrections, 41 runs: 2 to 3 s each on 4 vCPUs, summing to 92 s.", "Our DFT code, HSE06 single point of the perfect supercell for the step to the valence-band top (48 atoms, 1 k-point): 17 s on 16 vCPUs (Intel Xeon).", "Our DFT code, HSE06 single point with band edges for the step to the valence-band top (6 atoms, 147 k-points): 19 s on 16 vCPUs (Intel Xeon).", "Its runs, timed or not, include those on the perfect crystal, and the semilocal search for the defect's structures."]}}